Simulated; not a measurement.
{"guest": "Ru", "face": "Pd(111)", "about": "Ru in place of Pd, from the face inwards. That bears on whether it gathers at the face of a growing film of Pd, or is buried in it.", "method": "Plane-wave PAW DFT in VASP 6.6.1, with its usual datasets at 450 eV. rev-vdW-DF2 made the structures, from the proposals of the learned potential PET-MAD. RPBE, BEEF-vdW and r²SCAN+rVV10 are single points on those, with all lengths scaled to each one's own lattice. The face is an ideal one, in a small cell with no other defect, and energies are electronic unless they say otherwise. The slab is Pd54, 11.3 Å thick with its lowest 18 atoms held, in a cell of 0.60 nm² by 24.8 Å. Its k-mesh is 3×3 for structures and 4×4 shifted for energies, which are extrapolated from a Gaussian smearing of 0.2 eV, and have a dipole correction. The slab's runs have no spin, and each state was tested for a magnet from one start in rev-vdW-DF2. Against rev-vdW-DF2's, lengths are +1.8% in RPBE, +1.8% in BEEF-vdW, -0.3% in r²SCAN+rVV10. The guest is counted from solid Ru, and the atom that it replaces from solid Pd.", "search": "One Pd atom was replaced in each of 3 of its planes. At each site, PET-MAD relaxed 32 starts up to 1.5 Å off the site, and DFT the lowest one or two that stayed within 2.4 Å of it and left the other atoms on theirs. Any structure in which whole planes of the film had slid was set aside, even if lower, since these values are for the unfaulted film. The guest may be lower between the atoms, on top of the face, or where a neighbour has filled the site, none of which is sought here, and nor is any barrier.", "known_errors": ["Our check against measurements, mostly quoted ones, had only lone atoms in pure metals, with no halogen and only two on a lattice site. It added the interstitials' zero-point energies. For the deepest H's energy against the enthalpy of solution in the bulk, in 14 cases (H), rev-vdW-DF2 was off by a mean 0.11 eV (24% of their mean size), and by 21% in the changes between them, which met our mark. The first figure is 42% in RPBE, 52% in BEEF-vdW and 23% in r²SCAN+rVV10. For the face's state against the deepest, beside the enthalpy of segregation, in 15 cases (C, S, Si and H), rev-vdW-DF2 was off by a mean 0.29 eV (23% of their mean size), and by 56% in the changes between them, which missed our mark. The first figure is 25% in RPBE, 25% in BEEF-vdW and 30% in r²SCAN+rVV10. Those on a lattice site were off by 0.70 eV (50%) and 0.75 eV (79%), against measurements that we had marked beforehand as weak.", "In random samples, the differences between a case's states and tops moved by a mean 0.01 eV (1% of their mean size) and at most 0.10 eV, in 174 cases, with two more k-points each way in rev-vdW-DF2. Lone atoms' formation energies then moved by a mean 0.01 eV (1% of their mean size) and at most 0.14 eV, in 171 cases. The Bader charges' grid wasn't tested.", "Our DFT code, a second code with its own datasets, differed on the energies between states and tops by a mean 0.02 eV (1% of their mean size) and at most 0.14 eV, in 122 cases, and in r²SCAN+rVV10 by a mean 0.02 eV (1% of their mean size) and at most 0.15 eV, in 122 cases. It didn't repeat the formation energies.", "On lattice sites, a larger slab moved those differences in rev-vdW-DF2 by a mean 0.11 eV (13% of their mean size) and at most 0.53 eV, in 18 cases, and the formation energies by a mean 0.09 eV (5% of their mean size) and at most 0.59 eV, in 20 cases.", "Between the atoms, a larger slab moved those differences in rev-vdW-DF2 by a mean 0.08 eV (4% of their mean size) and at most 0.37 eV, in 9 cases, and the formation energies by a mean 0.05 eV (4% of their mean size) and at most 0.20 eV, in 9 cases.", "With three times the starts, on the same potential, 1 of 119 states and 1 of 15 tops were new or over 0.05 eV lower."], "sites": [{"site_under_the_outermost_atoms_Å": 0.0, "the_guest_lies": "in the site", "formation_energy_eV": {"rev-vdW-DF2": 0.96, "RPBE": 1.01, "BEEF-vdW": 1.05, "r²SCAN+rVV10": 1.03, "range": "0.09 eV, 9% of their mean size", "signs": "agree"}, "energy_over_that_at_4.5_Å_eV": {"rev-vdW-DF2": 0.46, "RPBE": 0.45, "BEEF-vdW": 0.45, "r²SCAN+rVV10": 0.47, "range": "0.02 eV, 4% of their mean size", "signs": "agree"}, "in_rev-vdW-DF2": {"move_off_the_site_Å": 0.2, "height_over_the_clean_face's_outermost_atoms_Å": -0.2, "nearest_neighbours_Å": {"Pd": [2.61, 2.61, 2.61, 2.72, 2.73, 2.73, 2.73, 2.73, 2.73]}, "bader_charge_e": 0.29, "largest_move_of_a_film_atom_Å": 0.05, "it_and_its_neighbours_Å": "Ru 0.00 0.00 -0.20; Pd 1.38 0.80 -2.27; Pd -1.39 0.80 -2.27; Pd 0.00 -1.60 -2.27; Pd 1.36 2.35 0.02; Pd 2.72 0.00 0.02; Pd 1.36 -2.36 0.02; Pd -1.36 2.35 0.02; Pd -1.36 -2.35 0.02; Pd -2.72 0.00 0.02"}}, {"site_under_the_outermost_atoms_Å": 2.3, "the_guest_lies": "in the site", "formation_energy_eV": {"rev-vdW-DF2": 0.45, "RPBE": 0.5, "BEEF-vdW": 0.55, "r²SCAN+rVV10": 0.5, "range": "0.10 eV, 20% of their mean size", "signs": "agree"}, "energy_over_that_at_4.5_Å_eV": {"rev-vdW-DF2": -0.05, "RPBE": -0.05, "BEEF-vdW": -0.05, "r²SCAN+rVV10": -0.06, "range": "0.01 eV, of values near zero", "signs": "agree"}, "in_rev-vdW-DF2": {"move_off_the_site_Å": 0.0, "height_over_the_clean_face's_outermost_atoms_Å": -2.27, "nearest_neighbours_Å": {"Pd": [2.72, 2.72, 2.72, 2.72, 2.73, 2.73, 2.74, 2.74, 2.74, 2.74, 2.74, 2.74]}, "bader_charge_e": 0.36, "largest_move_of_a_film_atom_Å": 0.05, "it_and_its_neighbours_Å": "Ru 0.00 0.00 -2.27; Pd 0.00 -1.58 -4.48; Pd -1.36 0.79 -4.48; Pd 1.37 0.79 -4.48; Pd 0.00 1.58 -0.04; Pd -1.36 -0.79 -0.04; Pd 1.36 -0.79 -0.04; Pd 2.74 0.00 -2.27; Pd -1.37 2.37 -2.27; Pd 1.37 2.37 -2.27; Pd 1.37 -2.38 -2.27; Pd -1.37 -2.38 -2.27; Pd -2.74 0.00 -2.27"}}, {"site_under_the_outermost_atoms_Å": 4.5, "the_guest_lies": "in the site", "formation_energy_eV": {"rev-vdW-DF2": 0.5, "RPBE": 0.55, "BEEF-vdW": 0.6, "r²SCAN+rVV10": 0.56, "range": "0.10 eV, 18% of their mean size", "signs": "agree"}, "in_rev-vdW-DF2": {"move_off_the_site_Å": 0.01, "height_over_the_clean_face's_outermost_atoms_Å": -4.5, "nearest_neighbours_Å": {"Pd": [2.71, 2.71, 2.71, 2.74, 2.74, 2.74, 2.74, 2.74, 2.74, 2.74, 2.74, 2.74]}, "bader_charge_e": 0.33, "largest_move_of_a_film_atom_Å": 0.05, "it_and_its_neighbours_Å": "Ru 0.00 0.00 -4.50; Pd -1.37 -0.79 -2.31; Pd 1.37 -0.79 -2.31; Pd 0.00 1.58 -2.31; Pd -1.37 0.79 -6.74; Pd 0.00 -1.58 -6.74; Pd 1.37 0.79 -6.74; Pd -1.37 -2.37 -4.52; Pd -2.74 0.00 -4.52; Pd 2.74 0.00 -4.52; Pd -1.37 2.38 -4.52; Pd 1.37 -2.37 -4.52; Pd 1.37 2.38 -4.52"}}], "doubts": ["Some of these results are doubtful; see the notes after them."], "notes_on_the_results": {"doubts": ["The state at 0.0 Å is 0.09 eV lower with spin in rev-vdW-DF2, with a moment of 6.4 μB. Every method's energy includes that gain, and the structure wasn't relaxed with it.", "The state at 2.3 Å is 0.03 eV lower with spin in rev-vdW-DF2, with a moment of 6.1 μB. Every method's energy includes that gain, and the structure wasn't relaxed with it."]}, "run_times": ["rev-vdW-DF2 single points on a crystal at several volumes in VASP, 2 runs (1 to 2 atoms): 370 to 374 s each on 16 vCPUs (AMD EPYC).", "RPBE single points on a crystal at several volumes in VASP, 2 runs (1 to 2 atoms): 25 to 45 s each on 16 vCPUs (AMD EPYC).", "BEEF-vdW single points on a crystal at several volumes in VASP, 2 runs (1 to 2 atoms): 225 to 384 s each on 16 vCPUs (AMD EPYC, Intel Xeon).", "r²SCAN+rVV10 single points on a crystal at several volumes in VASP, 2 runs (1 to 2 atoms): 84 to 132 s each on 16 vCPUs (AMD EPYC).", "a search with the learned potential PET-MAD, 4 runs (54 atoms): 36 to 50 s each on 16 vCPUs (AMD EPYC).", "rev-vdW-DF2 relaxation of a slab in VASP, with the learned potential PET-MAD choosing the steps, 5 runs (54 atoms): 544 to 973 s each on 16 vCPUs (AMD EPYC).", "rev-vdW-DF2 single point on a slab in VASP, with Bader's charges by critic2, 4 runs (54 atoms): 650 to 722 s each on 16 vCPUs (AMD EPYC, Intel Xeon).", "RPBE, BEEF-vdW and r²SCAN+rVV10 single points on a slab in VASP, 4 runs (54 atoms): 1,892 to 3,336 s each on 16 vCPUs (AMD EPYC, Intel Xeon).", "rev-vdW-DF2 test for spin in VASP, 4 runs (54 atoms): 1,488 to 2,181 s each on 16 vCPUs (AMD EPYC, Intel Xeon)."]}